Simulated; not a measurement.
{"formula": "ScFePd6", "space_group": "P4/mmm", "property": "relaxed structure and formation energy", "method": {"name": "r²SCAN", "program": "dft", "known_error": "On magnetic metals in our tests, it missed measured formation enthalpies by 0.08 eV per atom and volumes by 2% on average. Its competing phases and elements may have used any of our builds. Put on one zero, their energies agreed within 0.13 meV per atom in nine of ten, but about one magnetic run in fifty ended in another state."}, "notes": ["A learned potential took the relaxation's first steps, and DFT finished it. No distortion of lower symmetry was looked for, except any that an order of spins or orbitals brings, so the crystal may be unstable against one.", "The hull is built from a list of measured and predicted phases of these elements, in the same method. Most of those were relaxed by a learned potential and then loosely by DFT, which in a few left the potential's cell as it was.", "In our tests the cohesive energies of 22 transition metals missed by 0.4 eV per atom on average, and a compound carries its elements' errors in proportion.", "The states at the Fermi level are averaged over about 0.1 eV.", "A label such as Pd1 counts that element's sites, in the structure's order.", "Our list of phases has no other structure of this formula, so none was compared.", "r²SCAN puts the magnetic metals Cr, Fe and Co too low in energy beside many of their compounds, so one that has been made can seem unstable, most of all where that element is among its competing phases. In our tests, the formation energies of CoSb, Co₂P, Zr₂Co, HfCo₂, FeGe, FeSi and Cr₃Si lay about 0.1 to 0.2 eV per atom above measured ones, but those of Pt's alloys with Cr or Fe (CrPt₃, FePt, FePt₃ and Fe₃Pt) lay about as far below.", "r²SCAN can give a metal moments that are too large, or that the real one lacks, and can choose the wrong order."], "values": {"formation_energy_eV_per_atom": -0.5, "energy_above_hull_meV_per_atom": 13, "cohesive_energy_eV_per_atom": 4.66, "band_gap_eV": 0.0, "states_at_fermi_level_per_eV_per_atom": 0.58, "unenhanced_sommerfeld_coefficient_mJ_per_K2_per_mol_of_atoms": 1.37, "density_g_per_cm3": 10.2, "volume_Å3_per_atom": 15.04, "magnetic_order": "ferromagnetic", "kind_of_order_is_decided_in_this_method": true, "net_moment_μB_per_formula_unit": 4.4, "dimensions_of_bonding": 3, "is_polar": false, "nearest_neighbours_Å": {"Fe–Pd": 2.72, "Pd–Pd": 2.72, "Sc–Pd": 2.77}, "neighbours": {"Sc": "12 Pd (4 at 2.77 and 8 at 2.82 Å) [cuboctahedron]", "Fe": "12 Pd (8 at 2.72 and 4 at 2.77 Å) [cuboctahedron]", "Pd1": "4 Sc at 2.77 Å and 8 Pd at 2.82 Å [cuboctahedron]", "Pd2": "8 Pd at 2.72 Å and 4 Fe at 2.77 Å [cuboctahedron]", "Pd3": "2 Fe at 2.72 Å, 8 Pd (2 at 2.72, 4 at 2.77 and 2 at 2.82 Å) and 2 Sc at 2.82 Å [cuboctahedron]"}, "shortest_distances_of_other_pairs_Å": {"Sc–Sc": 3.92, "Fe–Fe": 3.92, "Sc–Fe": 3.92}, "lowest_mixture_of_other_formulas": [{"formula": "ScPd3", "space_group": "Pm-3m", "share_of_atoms": 0.5, "formation_energy_eV_per_atom": -0.867, "structure_is_from": "the Materials Project"}, {"formula": "Fe2Pd7", "space_group": "Fmmm", "share_of_atoms": 0.375, "formation_energy_eV_per_atom": -0.157, "structure_is_by_analogy": true}, {"formula": "FePd2", "space_group": "I4/mmm", "share_of_atoms": 0.125, "formation_energy_eV_per_atom": -0.161, "structure_is_from": "Alexandria"}], "energy_above_that_mixture_meV_per_atom": 13}, "structure": {"cell": {"a": 3.918, "c": 7.84}, "sites": [["Sc", "1a", 0, 0, 0], ["Fe", "1b", 0, 0, 0.5], ["Pd", "1c", 0.5, 0.5, 0], ["Pd", "1d", 0.5, 0.5, 0.5], ["Pd", "4i", 0, 0.5, 0.2589]], "relaxed_in": "r²SCAN", "before_relaxation": {"source": "a calculated one from the Alexandria database", "space_group": "P4/mmm", "cell": {"a": 3.948, "c": 7.909}, "sites": [["Sc", "1a", 0, 0, 0], ["Fe", "1b", 0, 0, 0.5], ["Pd", "1c", 0.5, 0.5, 0], ["Pd", "1d", 0.5, 0.5, 0.5], ["Pd", "4i", 0, 0.5, 0.2584]]}}, "notes_on_the_results": {"notes": ["The formation energy is relative to hcp Sc (ferromagnetic in r²SCAN, unlike the real metal; the moments lower that metal by about 40 meV per Sc atom), ferromagnetic bcc Fe and fcc Pd (ferromagnetic in r²SCAN, unlike the real metal; the moments lower that metal by about 10 meV per Pd atom)."]}, "run_times": {"relaxation_and_ground_state": ["The learned potential PET-OMat, first guess at the structure, which DFT may not use (8 atoms): 7 s on 4 vCPUs (AMD EPYC).", "r²SCAN single point, 11 runs: from 9 s (8 atoms, 64 k-points, spin-polarised) to 41 s (16 atoms, 200 k-points, spin-polarised, light settings) on 4 vCPUs (AMD EPYC), summing to 4.3 min.", "r²SCAN single point, 5 runs (spin-polarised): from 15 s (16 atoms, 192 k-points, light settings) to 64 s (32 atoms, 196 k-points) on 16 vCPUs, summing to 2.5 min.", "r²SCAN relaxation (8 atoms, 294 k-points, spin-polarised, 4 steps): 10 s on 16 vCPUs (Intel Xeon).", "r²SCAN single point with band energies (8 atoms, 784 k-points, bands at 186 k-points, spin-polarised): 19 s on 16 vCPUs (AMD EPYC).", "Together these used 66 vCPU-minutes."]}}